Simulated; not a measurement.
{"formula": "Y3Ni2Cu", "space_group": "P4/mmm", "property": "optical response and colour of a metal", "method": {"name": "r²SCAN", "program": "dft", "known_error": "In our tests on 21 metals, its reflectance near 633 nm missed the measured one by 4 percentage points in the median, but by 19 to 28 in copper, TiN and AuAl₂, and in an earlier test by 38 in VN."}, "notes": ["The spectrum is that of independent particles, without local fields or spin–orbit coupling. The free electrons' damping isn't calculated, but taken as 0.1 eV. The transitions between bands are smeared by 0.1 eV, and their lifetimes, which would smooth peaks and dips, are left out.", "A reflectance is a flat surface's at normal incidence, and the colour is that of its mirror reflection in daylight. They and ε are means over polarisations. The film is free-standing and has that mean ε, and the sunlight is AM1.5G. The sphere is far smaller than the wavelength, and a value for a range is a mean over photon energy.", "The lowest plasmon is taken as the first energy at which ε₁ rises through zero with an ε₂ under 2, or under 5 if that zero is sharp. The strongest peak of energy loss can lie far higher. Over 8 eV ε₁ often grazes zero, so the plasmon can be many eV wide, and another zero could have counted. Its energy hasn't been tested against measurement."], "structure": {"cell": {"a": 3.392, "c": 10.249}, "sites": [["Y", "1a", 0, 0, 0], ["Y", "2g", 0, 0, 0.3258], ["Ni", "2h", 0.5, 0.5, 0.1632], ["Cu", "1d", 0.5, 0.5, 0.5]], "relaxed_in": "r²SCAN", "starting_structure": "a calculated one from the Alexandria database"}, "values": {"unscreened_plasma_energy_of_free_electrons_eV": 5.06, "least_unscreened_plasma_energy_over_polarisations_eV": 4.29, "polarisation_of_plasmon_and_onset": "across c", "lowest_plasmon_eV": 10.31, "interband_onset_eV": null, "reflectance_percent": {"450 nm": 38, "550 nm": 41, "633 nm": 47, "650 nm": 49}, "permittivity_at_633_nm": {"ε1": -2.5, "ε2": 8.3}, "interband_ε2": {"0.5 eV": 51, "0.75 eV": 24, "1 eV": 16, "1.25 eV": 15, "1.5 eV": 12, "2 eV": 8.0, "3 eV": 8.3, "5 eV": 12}, "plasmonic_quality_−ε1/ε2_at_633_nm": 0.3, "colour_CIELAB": {"L*": 71, "a*": 2, "b*": 4, "C*": 5}, "sunlight_absorbed_by_an_opaque_piece_percent": 41, "daylight_through_a_10_nm_film_percent": 44, "width_of_hyperbolic_range_eV": 0.0, "absorption_of_a_small_sphere_in_water_um2_per_um3": {"400 to 700 nm": 26, "700 to 1350 nm": 7.9}, "mean_interband_ε2_from_800_to_2500_nm": 20}, "ground_state": {"method": "r²SCAN", "program": "dft", "energy_above_hull_meV_per_atom": 52, "magnetic_order": "none"}, "notes_on_the_results": {"notes": ["The free electrons' plasma energy is 5.06 eV (5.4 across c and 4.3 along c). The plasmon is given for light polarised across c, where the crystal conducts best. That polarisation's ε₁ first rises through zero at 2.14 eV, but with an ε₂ of 8.3 that is too damped to count as a plasmon. The lowest zero that is sharp, or has little loss, is the plasmon at 10.31 eV.", "Up to 8 eV, the mean ε₂ of the transitions between bands has a local peak of 12 at 4.8 eV. For light polarised across c, the ε₂ of the transitions between bands is already over 1 at 0.3 eV, the lowest energy that is looked at, so no onset is given. A clear window, in which it stays under 1 just above the plasmon, is looked for only where the plasmon lies under 5 eV.", "At 633 nm, depending on the polarisation, it reflects 45% across c and 51% along c, a contrast of 6 points.", "The absorption of a small sphere of it in water has no strong, clear peak between 0.5 and 5 eV. The sphere's plasmon needs ε₁ near −3.5 and a small ε₂.", "From 2.15 eV to 2.55 eV, ε₁ is negative for one polarisation and positive for another. But to count as hyperbolic it has to be larger in size than ε₂ in both, and no such range is 0.05 eV wide. Within that stretch it comes nearest at 2.36 eV, where ε is 1.2 + 9.5i across c and −1.5 + 8.3i along c."]}, "run_times": {"this_property": ["r²SCAN single point with independent-particle optics (6 atoms, 486 k-points, 107 bands, k·p interpolation between the k-points): 1.8 min on 4 vCPUs (Intel Xeon)."]}}